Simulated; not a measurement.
{"formula": "Sc3RuRh2Ge3", "space_group": "Amm2", "property": "Mössbauer parameters", "of": {"nucleus": "99Ru"}, "method": {"name": "r²SCAN", "program": "dft", "known_error": "In our tests its isomer shifts missed 11 measured ones by 0.06 mm/s on average, of a range of 1.9."}, "notes": ["The parameters are for atoms at rest. Velocities are for the γ ray of 89.4 keV. The coupling is eQVzz, for the excited level's tabulated quadrupole moment Q of +231 mb (Stone, IAEA, INDC(NDS)-0833, 2021).", "The isomer shift is against Ru metal, from the density at the nucleus by a straight line that is fitted to the measured shifts of 11 sites. Four of those are complex ions, which we calculated in salts of our own choice. We haven't compared this nucleus's calculated couplings with measured ones."], "caution": "Some of these results are doubtful; see the notes after them.", "values": {"sites": {"Ru": {"isomer_shift_mm_per_s": -0.37, "quadrupole_coupling_mm_per_s": 0.54, "Vzz_1e21_V_per_m2": 6.92, "asymmetry": 0.26, "Vzz_axis": "along a"}}}, "structure": {"cell": {"a": 3.73, "b": 11.643, "c": 6.771}, "sites": [["Sc", "2a", 0, 0, 0], ["Sc", "4d", 0, 0.2057, 0.3757], ["Ru", "2b", 0.5, 0, 0.341], ["Rh", "4e", 0.5, 0.123, 0.7075], ["Ge", "2a", 0, 0, 0.5847], ["Ge", "4e", 0.5, 0.1667, 0.084]], "relaxed_in": "r²SCAN", "starting_structure": "a calculated one from the Open Quantum Materials Database"}, "ground_state": {"method": "r²SCAN", "program": "dft", "energy_above_hull_meV_per_atom": 3, "magnetic_order": "none"}, "notes_on_the_results": {"notes": ["At Ru, a coarser mesh of k-points changes the quadrupole coupling by 0.03 mm/s.", "By Löwdin's projections, Ru's d orbitals hold 7.47 electrons, and dxy + dx²−y² − (dxz + dyz)/2 − dz² is −0.11, with z along the axis of Vzz. These counts move charge from anions to cations, so they compare only between sites with like neighbours, and to about 0.03 electron. A positive imbalance makes Vzz more positive, but uneven p orbitals, which aren't counted, often outweigh it."]}, "run_times": {"this_property": ["r²SCAN single point with electric field gradients, 2 runs (9 atoms): 20 s (1,296 k-points) and 35 s (2,688 k-points) on 16 vCPUs (AMD EPYC).", "r²SCAN single point (9 atoms, 600 k-points): 43 s on 4 vCPUs (AMD EPYC).", "Together these used 18 vCPU-minutes."]}}